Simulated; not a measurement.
{"series": "HfO2 with 2 La on cation sites and 1 anion vacancy, in a cell of 32 formula units, as a (001) film", "what_changes": "the strain", "about": "These values are gathered from the members' own records, and the series may have further members that aren't given here. A pair of members is compared in the methods that have both. The methods disagree on it if two put it in opposite orders, each by more than any stated margin, and it's otherwise too close to tell if one is within that margin. Signs are counted likewise. A percentage is null where the mean size is within the margin. Agreement between methods doesn't show that they're right.", "quantities": [{"quantity": "the monoclinic (P2₁/c) phase's energy over that of the polar phase in the film's named orientation, in meV per formula unit", "methods_and_checks": ["DFT, from structures that the learned potential PET-MAD proposed. Each semilocal functional has its own relaxations, and any other method is a single point on those of r²SCAN+rVV10. A film is a bulk cell, strained from its own composition's stress-free polar phase. This phase takes its lowest orientation on that plane in r²SCAN+rVV10, while the polar one that it's set against isn't turned. The other methods mostly keep that orientation, which needn't be their lowest. The nearest checks against measurements follow, for r²SCAN+rVV10. The tetragonal phase's energy over the monoclinic's at 0 K, against the heats of that change in hot HfO2 and ZrO2: 28% too high on 2 values (mark 30%); the change is 98% off. This missed our marks. Whether the dopants with which one lab found a high remanent polarisation (Y, La, Sr, Ba, Nd, Sm and Er) favour polar over monoclinic HfO2, at 6.25%, more than those with a low one (Al, Ga, In, Mg, Co and Ni): 42 of 42 pairs go the right way. This met our marks. The order within either group wasn't tested. Which way HfO2's phases move with more Y, Sr, Ba, Mg or Ce, against experiment: 5 of 6 go the right way. This met our marks. The wrong one is Mg's."], "members": [{"member": "-3%", "r²SCAN+rVV10": -7.8, "r²SCAN": -22.2, "PBEsol": -21.4, "LDA": -9.9, "HSE06": -25.9}, {"member": "-2%", "r²SCAN+rVV10": -8.2, "r²SCAN": -22.2, "PBEsol": -21.9, "LDA": -10.7, "HSE06": -26.2}, {"member": "-1%", "r²SCAN+rVV10": -9.7, "r²SCAN": -23.2, "PBEsol": -23.9, "LDA": -13.1, "HSE06": -27.4}, {"member": "0%", "r²SCAN+rVV10": -12.6, "r²SCAN": -25.3, "PBEsol": -27.3, "LDA": -17.3, "HSE06": -30.0}, {"member": "1%", "r²SCAN+rVV10": -16.1, "r²SCAN": -27.7, "PBEsol": -31.5, "LDA": -22.6, "HSE06": -33.2}, {"member": "2%", "r²SCAN+rVV10": -42.0, "r²SCAN": -58.7, "PBEsol": -58.7, "LDA": -47.9, "HSE06": -59.9}, {"member": "3%", "note": "The polar phase isn't kept in r²SCAN.", "r²SCAN+rVV10": -74.4, "PBEsol": -89.9, "LDA": -83.3, "HSE06": -88.8}], "agreement": {"margin": 2.0, "all methods": {"on_each_member's_sign": {"agree": 7, "disagree": 0}, "on_each_pair's_order": {"agree": 18, "disagree": 0, "too_close_to_tell": 3}}, "PBEsol against r²SCAN+rVV10": {"on_each_member's_sign": {"agree": 7, "disagree": 0}, "on_each_pair's_order": {"agree": 18, "disagree": 0, "too_close_to_tell": 3}, "mean_difference": -14.8, "mean_absolute_difference_as_percent_of_the_mean_size": 60.8, "mean_absolute_difference_in_changes_between_members_as_percent_of_their_mean_size": 5.1}, "LDA against r²SCAN+rVV10": {"on_each_member's_sign": {"agree": 7, "disagree": 0}, "on_each_pair's_order": {"agree": 18, "disagree": 0, "too_close_to_tell": 3}, "mean_difference": -4.86, "mean_absolute_difference_as_percent_of_the_mean_size": 19.9, "mean_absolute_difference_in_changes_between_members_as_percent_of_their_mean_size": 11.3}, "HSE06 against r²SCAN+rVV10": {"on_each_member's_sign": {"agree": 7, "disagree": 0}, "on_each_pair's_order": {"agree": 18, "disagree": 0, "too_close_to_tell": 3}, "mean_difference": -17.2, "mean_absolute_difference_as_percent_of_the_mean_size": 70.6, "mean_absolute_difference_in_changes_between_members_as_percent_of_their_mean_size": 4.9}, "r²SCAN against r²SCAN+rVV10": {"on_each_member's_sign": {"agree": 6, "disagree": 0}, "on_each_pair's_order": {"agree": 12, "disagree": 0, "too_close_to_tell": 3}, "mean_difference": -13.8, "mean_absolute_difference_as_percent_of_the_mean_size": 86.0, "mean_absolute_difference_in_changes_between_members_as_percent_of_their_mean_size": 15.7}}}, {"quantity": "the tetragonal (P4₂/nmc) phase's energy over that of the polar phase in the film's named orientation, in meV per formula unit", "methods_and_checks": ["DFT, from structures that the learned potential PET-MAD proposed. Each semilocal functional has its own relaxations, and any other method is a single point on those of r²SCAN+rVV10. A film is a bulk cell, strained from its own composition's stress-free polar phase. This phase takes its lowest orientation on that plane in r²SCAN+rVV10, while the polar one that it's set against isn't turned. The other methods mostly keep that orientation, which needn't be their lowest. The nearest checks against measurements follow, for r²SCAN+rVV10. The tetragonal phase's energy over the monoclinic's at 0 K, against the heats of that change in hot HfO2 and ZrO2: 28% too high on 2 values (mark 30%); the change is 98% off. This missed our marks. Whether the dopants with which one lab found a high remanent polarisation (Y, La, Sr, Ba, Nd, Sm and Er) favour polar over monoclinic HfO2, at 6.25%, more than those with a low one (Al, Ga, In, Mg, Co and Ni): 42 of 42 pairs go the right way. This met our marks. The order within either group wasn't tested. Which way HfO2's phases move with more Y, Sr, Ba, Mg or Ce, against experiment: 5 of 6 go the right way. This met our marks. The wrong one is Mg's."], "members": [{"member": "-3%", "note": "Its own record lists a doubt. The cell that is listed as tetragonal is so only on average. It has distorted with the cell's own period, and only 42% of the Hf and Zr that could have eight bonds keep them. An undistorted tetragonal phase would lie higher.", "r²SCAN+rVV10": 33.1, "r²SCAN": 33.8, "PBEsol": 25.5, "LDA": 18.2, "HSE06": 23.0}, {"member": "-2%", "note": "Its own record lists a doubt. The cell that is listed as tetragonal is so only on average. It has distorted with the cell's own period, and only 38% of the Hf and Zr that could have eight bonds keep them. An undistorted tetragonal phase would lie higher.", "r²SCAN+rVV10": 32.9, "r²SCAN": 32.0, "PBEsol": 24.8, "LDA": 20.6, "HSE06": 19.2}, {"member": "-1%", "note": "Its own record lists a doubt. The cell that is listed as tetragonal is so only on average. It has distorted with the cell's own period, and only 23% of the Hf and Zr that could have eight bonds keep them. An undistorted tetragonal phase would lie higher. In r²SCAN, the tetragonal phase distorted past our own limits for counting it as that phase. In PBEsol, the tetragonal phase distorted past our own limits for counting it as that phase.", "r²SCAN+rVV10": 34.5, "LDA": 25.2, "HSE06": 24.5}, {"member": "0%", "note": "Its own record lists a doubt. The cell that is listed as tetragonal is so only on average. It has distorted with the cell's own period, and only 19% of the Hf and Zr that could have eight bonds keep them. An undistorted tetragonal phase would lie higher. In r²SCAN, the tetragonal phase distorted past our own limits for counting it as that phase.", "r²SCAN+rVV10": 57.0, "PBEsol": 48.5, "LDA": 45.7, "HSE06": 48.6}, {"member": "1%", "note": "No value, as the tetragonal phase relaxed to a structure nearer to the monoclinic phase."}, {"member": "2%", "note": "No value, as the tetragonal phase relaxed to a structure nearer to the monoclinic phase."}, {"member": "3%", "note": "No value, as the tetragonal phase relaxed to a structure nearer to the monoclinic phase."}], "agreement": {"margin": 2.0, "all methods": {"on_each_member's_sign": {"agree": 4, "disagree": 0}, "on_each_pair's_order": {"agree": 3, "disagree": 1, "too_close_to_tell": 2}}, "LDA against r²SCAN+rVV10": {"on_each_member's_sign": {"agree": 4, "disagree": 0}, "on_each_pair's_order": {"agree": 3, "disagree": 0, "too_close_to_tell": 3}, "mean_difference": -11.9, "mean_absolute_difference_as_percent_of_the_mean_size": 30.3, "mean_absolute_difference_in_changes_between_members_as_percent_of_their_mean_size": 24.2}, "HSE06 against r²SCAN+rVV10": {"on_each_member's_sign": {"agree": 4, "disagree": 0}, "on_each_pair's_order": {"agree": 3, "disagree": 0, "too_close_to_tell": 3}, "mean_difference": -10.6, "mean_absolute_difference_as_percent_of_the_mean_size": 26.8, "mean_absolute_difference_in_changes_between_members_as_percent_of_their_mean_size": 21.7}, "PBEsol against r²SCAN+rVV10": {"on_each_member's_sign": {"agree": 3, "disagree": 0}, "on_each_pair's_order": {"agree": 2, "disagree": 0, "too_close_to_tell": 1}, "mean_difference": -8.07, "mean_absolute_difference_as_percent_of_the_mean_size": 19.7, "mean_absolute_difference_in_changes_between_members_as_percent_of_their_mean_size": 3.7}, "r²SCAN against r²SCAN+rVV10": {"on_each_member's_sign": {"agree": 2, "disagree": 0}, "on_each_pair's_order": {"agree": 0, "disagree": 0, "too_close_to_tell": 1}, "mean_difference": -0.1, "mean_absolute_difference_as_percent_of_the_mean_size": 2.4, "mean_absolute_difference_in_changes_between_members_as_percent_of_their_mean_size": null}}}, {"quantity": "the best-oriented polar phase's energy over that of the polar phase in the film's named orientation, in meV per formula unit", "methods_and_checks": ["DFT, from structures that the learned potential PET-MAD proposed. Each semilocal functional has its own relaxations, and any other method is a single point on those of r²SCAN+rVV10. A film is a bulk cell, strained from its own composition's stress-free polar phase. This phase takes its lowest orientation on that plane in r²SCAN+rVV10, while the polar one that it's set against isn't turned. The other methods mostly keep that orientation, which needn't be their lowest. The nearest checks against measurements follow, for r²SCAN+rVV10. The tetragonal phase's energy over the monoclinic's at 0 K, against the heats of that change in hot HfO2 and ZrO2: 28% too high on 2 values (mark 30%); the change is 98% off. This missed our marks. Whether the dopants with which one lab found a high remanent polarisation (Y, La, Sr, Ba, Nd, Sm and Er) favour polar over monoclinic HfO2, at 6.25%, more than those with a low one (Al, Ga, In, Mg, Co and Ni): 42 of 42 pairs go the right way. This met our marks. The order within either group wasn't tested. Which way HfO2's phases move with more Y, Sr, Ba, Mg or Ce, against experiment: 5 of 6 go the right way. This met our marks. The wrong one is Mg's."], "members": [{"member": "-3%", "r²SCAN+rVV10": -58.6, "r²SCAN": -56.8, "PBEsol": -56.1, "LDA": -58.7, "HSE06": -67.9}, {"member": "-2%", "r²SCAN+rVV10": -23.3, "r²SCAN": -22.1, "PBEsol": -22.4, "LDA": -23.7, "HSE06": -33.1}, {"member": "-1%", "r²SCAN+rVV10": 0.0, "r²SCAN": 0.0, "PBEsol": 0.0, "LDA": 0.0, "HSE06": 0.0}, {"member": "0%", "r²SCAN+rVV10": 0.0, "r²SCAN": 0.0, "PBEsol": 0.0, "LDA": 0.0, "HSE06": 0.0}, {"member": "1%", "r²SCAN+rVV10": -5.7, "r²SCAN": -5.5, "PBEsol": -5.3, "LDA": -5.5, "HSE06": -2.0}, {"member": "2%", "r²SCAN+rVV10": -15.8, "r²SCAN": -15.5, "PBEsol": -14.6, "LDA": -14.8, "HSE06": -11.4}, {"member": "3%", "note": "The polar phase isn't kept in r²SCAN.", "r²SCAN+rVV10": -27.1, "PBEsol": -24.8, "LDA": -25.5, "HSE06": -22.4}], "agreement": {"margin": 2.0, "all methods": {"on_each_member's_sign": {"agree": 4, "disagree": 0, "too_close_to_tell": 3}, "on_each_pair's_order": {"agree": 17, "disagree": 1, "too_close_to_tell": 3}}, "PBEsol against r²SCAN+rVV10": {"on_each_member's_sign": {"agree": 5, "disagree": 0, "too_close_to_tell": 2}, "on_each_pair's_order": {"agree": 20, "disagree": 0, "too_close_to_tell": 1}, "mean_difference": 1.04, "mean_absolute_difference_as_percent_of_the_mean_size": 5.6, "mean_absolute_difference_in_changes_between_members_as_percent_of_their_mean_size": 5.2}, "LDA against r²SCAN+rVV10": {"on_each_member's_sign": {"agree": 5, "disagree": 0, "too_close_to_tell": 2}, "on_each_pair's_order": {"agree": 19, "disagree": 0, "too_close_to_tell": 2}, "mean_difference": 0.329, "mean_absolute_difference_as_percent_of_the_mean_size": 2.5, "mean_absolute_difference_in_changes_between_members_as_percent_of_their_mean_size": 3.4}, "HSE06 against r²SCAN+rVV10": {"on_each_member's_sign": {"agree": 4, "disagree": 0, "too_close_to_tell": 3}, "on_each_pair's_order": {"agree": 17, "disagree": 1, "too_close_to_tell": 3}, "mean_difference": -0.9, "mean_absolute_difference_as_percent_of_the_mean_size": 24.4, "mean_absolute_difference_in_changes_between_members_as_percent_of_their_mean_size": 30.1}, "r²SCAN against r²SCAN+rVV10": {"on_each_member's_sign": {"agree": 4, "disagree": 0, "too_close_to_tell": 2}, "on_each_pair's_order": {"agree": 14, "disagree": 0, "too_close_to_tell": 1}, "mean_difference": 0.583, "mean_absolute_difference_as_percent_of_the_mean_size": 3.4, "mean_absolute_difference_in_changes_between_members_as_percent_of_their_mean_size": 3.4}}}, {"quantity": "the polar phase's gap, in eV", "methods_and_checks": ["DFT, from structures that the learned potential PET-MAD proposed. Each semilocal functional has its own relaxations, and any other method is a single point on those of r²SCAN+rVV10. A film is a bulk cell, strained from its own composition's stress-free polar phase. The gap counts a defect's level. The nearest checks against measurements follow. The HSE06 gap, against a film of Hf0.5Zr0.5O2: 6% too high on 1 value (mark 10%). This met our marks."], "members": [{"member": "-3%", "r²SCAN+rVV10": 4.17, "r²SCAN": 4.21, "PBEsol": 3.68, "LDA": 3.65, "HSE06": 5.27}, {"member": "-2%", "r²SCAN+rVV10": 4.05, "r²SCAN": 4.09, "PBEsol": 3.54, "LDA": 3.52, "HSE06": 5.13}, {"member": "-1%", "r²SCAN+rVV10": 4.01, "r²SCAN": 4.06, "PBEsol": 3.52, "LDA": 3.5, "HSE06": 5.08}, {"member": "0%", "r²SCAN+rVV10": 3.98, "r²SCAN": 4.03, "PBEsol": 3.5, "LDA": 3.47, "HSE06": 5.05}, {"member": "1%", "r²SCAN+rVV10": 3.95, "r²SCAN": 4.01, "PBEsol": 3.49, "LDA": 3.45, "HSE06": 5.02}, {"member": "2%", "r²SCAN+rVV10": 3.94, "r²SCAN": 4.01, "PBEsol": 3.48, "LDA": 3.44, "HSE06": 5.01}, {"member": "3%", "note": "The polar phase isn't kept in r²SCAN.", "r²SCAN+rVV10": 3.94, "PBEsol": 3.51, "LDA": 3.42, "HSE06": 5.02}], "agreement": {"margin": 0.03, "all methods": {"on_each_member's_sign": {"agree": 7, "disagree": 0}, "on_each_pair's_order": {"agree": 10, "disagree": 0, "too_close_to_tell": 11}}, "PBEsol against r²SCAN+rVV10": {"on_each_member's_sign": {"agree": 7, "disagree": 0}, "on_each_pair's_order": {"agree": 10, "disagree": 0, "too_close_to_tell": 11}, "mean_difference": -0.474, "mean_absolute_difference_as_percent_of_the_mean_size": 11.8, "mean_absolute_difference_in_changes_between_members_as_percent_of_their_mean_size": 34.0}, "LDA against r²SCAN+rVV10": {"on_each_member's_sign": {"agree": 7, "disagree": 0}, "on_each_pair's_order": {"agree": 14, "disagree": 0, "too_close_to_tell": 7}, "mean_difference": -0.513, "mean_absolute_difference_as_percent_of_the_mean_size": 12.8, "mean_absolute_difference_in_changes_between_members_as_percent_of_their_mean_size": 14.4}, "HSE06 against r²SCAN+rVV10": {"on_each_member's_sign": {"agree": 7, "disagree": 0}, "on_each_pair's_order": {"agree": 15, "disagree": 0, "too_close_to_tell": 6}, "mean_difference": 1.08, "mean_absolute_difference_as_percent_of_the_mean_size": 26.9, "mean_absolute_difference_in_changes_between_members_as_percent_of_their_mean_size": 12.4}, "r²SCAN against r²SCAN+rVV10": {"on_each_member's_sign": {"agree": 6, "disagree": 0}, "on_each_pair's_order": {"agree": 10, "disagree": 0, "too_close_to_tell": 5}, "mean_difference": 0.0517, "mean_absolute_difference_as_percent_of_the_mean_size": 1.3, "mean_absolute_difference_in_changes_between_members_as_percent_of_their_mean_size": 14.2}}}, {"quantity": "the barrier to uniform reversal by the tetragonal structure, in meV per formula unit", "methods_and_checks": ["DFT, from structures that the learned potential PET-MAD proposed. Each semilocal functional has its own relaxations, and any other method is a single point on those of r²SCAN+rVV10. A film is a bulk cell, strained from its own composition's stress-free polar phase. A barrier is its top over the starting state, so it leaves out the larger climb from any lower structure on the way. Barriers have no measured values. The nearest checks against measurements follow, for r²SCAN+rVV10. The steepest slope of a uniform reversal's energy against its polarisation, on the route where it's least, against the coercive fields along c of (111) HfO2 films with Ce, Y or Zr: 7.7 times as large on 5 values (mark 50%). This missed our marks. Films switch by nuclei and moving walls."], "members": [{"member": "-3%", "r²SCAN+rVV10": 86.6, "r²SCAN": 82.6, "PBEsol": 73.5, "LDA": 71.2, "HSE06": 73.3}, {"member": "-2%", "r²SCAN+rVV10": 80.8, "r²SCAN": 77.1, "PBEsol": 70.0, "LDA": 67.4, "HSE06": 69.3}, {"member": "-1%", "r²SCAN+rVV10": 78.3, "r²SCAN": 75.0, "PBEsol": 68.6, "LDA": 68.2, "HSE06": 68.5}, {"member": "0%", "r²SCAN+rVV10": 71.7, "r²SCAN": 67.6, "PBEsol": 64.0, "LDA": 68.2, "HSE06": 63.3}, {"member": "1%", "note": "Its own record lists a doubt. In r²SCAN the band by the tetragonal structure settled on another way than in r²SCAN+rVV10, so its top (80.2 meV per formula unit) isn't counted as this route's barrier.", "r²SCAN+rVV10": 82.7, "PBEsol": 75.2, "LDA": 75.5, "HSE06": 77.8}, {"member": "2%", "r²SCAN+rVV10": 64.0, "r²SCAN": 49.6, "PBEsol": 52.8, "LDA": 67.9, "HSE06": 50.3}, {"member": "3%", "note": "No value, as the reversed state relaxed to a structure nearer to the monoclinic phase."}], "agreement": {"margin": 2.0, "all methods": {"on_each_member's_sign": {"agree": 6, "disagree": 0}, "on_each_pair's_order": {"agree": 7, "disagree": 1, "too_close_to_tell": 7}}, "PBEsol against r²SCAN+rVV10": {"on_each_member's_sign": {"agree": 6, "disagree": 0}, "on_each_pair's_order": {"agree": 12, "disagree": 0, "too_close_to_tell": 3}, "mean_difference": -10.0, "mean_absolute_difference_as_percent_of_the_mean_size": 12.9, "mean_absolute_difference_in_changes_between_members_as_percent_of_their_mean_size": 26.7}, "LDA against r²SCAN+rVV10": {"on_each_member's_sign": {"agree": 6, "disagree": 0}, "on_each_pair's_order": {"agree": 7, "disagree": 1, "too_close_to_tell": 7}, "mean_difference": -7.62, "mean_absolute_difference_as_percent_of_the_mean_size": 11.5, "mean_absolute_difference_in_changes_between_members_as_percent_of_their_mean_size": 86.9}, "HSE06 against r²SCAN+rVV10": {"on_each_member's_sign": {"agree": 6, "disagree": 0}, "on_each_pair's_order": {"agree": 12, "disagree": 1, "too_close_to_tell": 2}, "mean_difference": -10.3, "mean_absolute_difference_as_percent_of_the_mean_size": 13.3, "mean_absolute_difference_in_changes_between_members_as_percent_of_their_mean_size": 40.7}, "r²SCAN against r²SCAN+rVV10": {"on_each_member's_sign": {"agree": 5, "disagree": 0}, "on_each_pair's_order": {"agree": 10, "disagree": 0}, "mean_difference": -5.9, "mean_absolute_difference_as_percent_of_the_mean_size": 7.7, "mean_absolute_difference_in_changes_between_members_as_percent_of_their_mean_size": 41.6}}}, {"quantity": "the barrier to uniform reversal across the cation planes, in meV per formula unit", "methods_and_checks": ["DFT, from structures that the learned potential PET-MAD proposed. Each semilocal functional has its own relaxations, and any other method is a single point on those of r²SCAN+rVV10. A film is a bulk cell, strained from its own composition's stress-free polar phase. A barrier is its top over the starting state, so it leaves out the larger climb from any lower structure on the way. Barriers have no measured values. The nearest checks against measurements follow, for r²SCAN+rVV10. The steepest slope of a uniform reversal's energy against its polarisation, on the route where it's least, against the coercive fields along c of (111) HfO2 films with Ce, Y or Zr: 7.7 times as large on 5 values (mark 50%). This missed our marks. Films switch by nuclei and moving walls."], "members": [{"member": "-3%", "r²SCAN+rVV10": 117.1, "r²SCAN": 126.5, "PBEsol": 115.8, "LDA": 114.8, "HSE06": 130.9}, {"member": "-2%", "r²SCAN+rVV10": 145.4, "r²SCAN": 152.5, "PBEsol": 144.8, "LDA": 143.0, "HSE06": 163.8}, {"member": "-1%", "r²SCAN+rVV10": 151.5, "r²SCAN": 160.8, "PBEsol": 151.4, "LDA": 151.6, "HSE06": 173.4}, {"member": "0%", "r²SCAN+rVV10": 155.4, "r²SCAN": 166.9, "PBEsol": 155.3, "LDA": 152.9, "HSE06": 180.8}, {"member": "1%", "r²SCAN+rVV10": 157.9, "r²SCAN": 172.1, "PBEsol": 157.6, "LDA": 151.8, "HSE06": 186.5}, {"member": "2%", "r²SCAN+rVV10": 161.1, "r²SCAN": 179.0, "PBEsol": 160.4, "LDA": 150.2, "HSE06": 193.2}, {"member": "3%", "note": "The polar phase isn't kept in r²SCAN.", "r²SCAN+rVV10": 168.4, "PBEsol": 166.8, "LDA": 150.3, "HSE06": 204.9}], "agreement": {"margin": 2.0, "all methods": {"on_each_member's_sign": {"agree": 7, "disagree": 0}, "on_each_pair's_order": {"agree": 11, "disagree": 2, "too_close_to_tell": 8}}, "PBEsol against r²SCAN+rVV10": {"on_each_member's_sign": {"agree": 7, "disagree": 0}, "on_each_pair's_order": {"agree": 21, "disagree": 0}, "mean_difference": -0.671, "mean_absolute_difference_as_percent_of_the_mean_size": 0.4, "mean_absolute_difference_in_changes_between_members_as_percent_of_their_mean_size": 3.8}, "LDA against r²SCAN+rVV10": {"on_each_member's_sign": {"agree": 7, "disagree": 0}, "on_each_pair's_order": {"agree": 11, "disagree": 2, "too_close_to_tell": 8}, "mean_difference": -6.03, "mean_absolute_difference_as_percent_of_the_mean_size": 4.0, "mean_absolute_difference_in_changes_between_members_as_percent_of_their_mean_size": 39.4}, "HSE06 against r²SCAN+rVV10": {"on_each_member's_sign": {"agree": 7, "disagree": 0}, "on_each_pair's_order": {"agree": 21, "disagree": 0}, "mean_difference": 25.2, "mean_absolute_difference_as_percent_of_the_mean_size": 16.7, "mean_absolute_difference_in_changes_between_members_as_percent_of_their_mean_size": 53.3}, "r²SCAN against r²SCAN+rVV10": {"on_each_member's_sign": {"agree": 6, "disagree": 0}, "on_each_pair's_order": {"agree": 15, "disagree": 0}, "mean_difference": 11.6, "mean_absolute_difference_as_percent_of_the_mean_size": 7.8, "mean_absolute_difference_in_changes_between_members_as_percent_of_their_mean_size": 27.1}}}, {"quantity": "the barrier on the lowest free path found, in meV per formula unit", "methods_and_checks": ["DFT, from structures that the learned potential PET-MAD proposed. Each semilocal functional has its own relaxations, and any other method is a single point on those of r²SCAN+rVV10. A film is a bulk cell, strained from its own composition's stress-free polar phase. A barrier is its top over the starting state, so it leaves out the larger climb from any lower structure on the way. On a free path the rows of atoms needn't reverse in step, so its barrier depends on the cell's size. The main method is r²SCAN+rVV10. The other methods have only the saddle that is highest in the main one. Barriers have no measured values. The nearest checks against measurements follow, for r²SCAN+rVV10. The steepest slope of a uniform reversal's energy against its polarisation, on the route where it's least, against the coercive fields along c of (111) HfO2 films with Ce, Y or Zr: 7.7 times as large on 5 values (mark 50%). This missed our marks. Films switch by nuclei and moving walls."], "members": [{"member": "-3%", "note": "Its own record lists a doubt. In PET-MAD the free path passes through a structure 30 meV per formula unit below both polar states. The barrier that is given counts from the start, and the climb out of that structure is larger.", "r²SCAN+rVV10": 26.8, "r²SCAN": 28.0, "PBEsol": 25.8, "LDA": 26.1, "HSE06": 29.8}, {"member": "-2%", "r²SCAN+rVV10": 31.2, "r²SCAN": 30.2, "PBEsol": 28.8, "LDA": 31.8, "HSE06": 31.2}, {"member": "-1%", "r²SCAN+rVV10": 39.5, "r²SCAN": 33.5, "PBEsol": 31.5, "LDA": 39.0, "HSE06": 33.0}, {"member": "0%", "note": "Its own record lists a doubt. The structure found as the free path's top lies no higher than an end of its path in r²SCAN (24.8 meV per formula unit), PBEsol (27.0 meV per formula unit) and HSE06 (23.0 meV per formula unit), so it's no top there, and isn't given as a barrier.", "r²SCAN+rVV10": 38.2, "LDA": 38.7}, {"member": "1%", "note": "Not every route had a reversed state to search towards.", "r²SCAN+rVV10": 36.2, "r²SCAN": 35.1, "PBEsol": 32.6, "LDA": 34.5, "HSE06": 35.9}, {"member": "2%", "note": "Not every route had a reversed state to search towards.", "r²SCAN+rVV10": 36.2, "r²SCAN": 38.9, "PBEsol": 33.1, "LDA": 32.9, "HSE06": 39.0}, {"member": "3%", "note": "The polar phase isn't kept in r²SCAN. Not every route had a reversed state to search towards.", "r²SCAN+rVV10": 46.7, "PBEsol": 36.0, "LDA": 36.5, "HSE06": 44.4}], "agreement": {"margin": 2.0, "all methods": {"on_each_member's_sign": {"agree": 7, "disagree": 0}, "on_each_pair's_order": {"agree": 9, "disagree": 4, "too_close_to_tell": 8}}, "LDA against r²SCAN+rVV10": {"on_each_member's_sign": {"agree": 7, "disagree": 0}, "on_each_pair's_order": {"agree": 13, "disagree": 2, "too_close_to_tell": 6}, "mean_difference": -2.19, "mean_absolute_difference_as_percent_of_the_mean_size": 6.9, "mean_absolute_difference_in_changes_between_members_as_percent_of_their_mean_size": 52.6}, "PBEsol against r²SCAN+rVV10": {"on_each_member's_sign": {"agree": 6, "disagree": 0}, "on_each_pair's_order": {"agree": 12, "disagree": 0, "too_close_to_tell": 3}, "mean_difference": -4.8, "mean_absolute_difference_as_percent_of_the_mean_size": 13.3, "mean_absolute_difference_in_changes_between_members_as_percent_of_their_mean_size": 52.9}, "HSE06 against r²SCAN+rVV10": {"on_each_member's_sign": {"agree": 6, "disagree": 0}, "on_each_pair's_order": {"agree": 10, "disagree": 2, "too_close_to_tell": 3}, "mean_difference": -0.55, "mean_absolute_difference_as_percent_of_the_mean_size": 6.9, "mean_absolute_difference_in_changes_between_members_as_percent_of_their_mean_size": 50.7}, "r²SCAN against r²SCAN+rVV10": {"on_each_member's_sign": {"agree": 5, "disagree": 0}, "on_each_pair's_order": {"agree": 7, "disagree": 1, "too_close_to_tell": 2}, "mean_difference": -0.84, "mean_absolute_difference_as_percent_of_the_mean_size": 7.1, "mean_absolute_difference_in_changes_between_members_as_percent_of_their_mean_size": 64.8}}}, {"quantity": "the polarisation that reverses by the tetragonal structure, in μC/cm²", "methods_and_checks": ["DFT, from structures that the learned potential PET-MAD proposed. Each semilocal functional has its own relaxations, and any other method is a single point on those of r²SCAN+rVV10. A film is a bulk cell, strained from its own composition's stress-free polar phase. The nearest checks against measurements follow, for r²SCAN+rVV10. The polarisation by the tetragonal route, against spontaneous ones inferred from Y-doped HfO2 films: 12% off on 3 values (mark 20%). This met our marks. That polarisation, against √3 times the remanent one of (111) HfO2 films with Ce, Y or Zr: 2.1 times as large on 5 values (mark 20%); the changes are 46% off; 2 of 2 go the right way. This missed our marks. A remanent value counts only the part of a film that is polar and switches."], "members": [{"member": "-3%", "r²SCAN+rVV10": 56.1, "r²SCAN": 55.0, "PBEsol": 56.2, "LDA": 57.0}, {"member": "-2%", "r²SCAN+rVV10": 52.8, "r²SCAN": 51.5, "PBEsol": 52.8, "LDA": 53.7}, {"member": "-1%", "r²SCAN+rVV10": 50.3, "r²SCAN": 48.7, "PBEsol": 50.4, "LDA": 51.8}, {"member": "0%", "r²SCAN+rVV10": 47.6, "r²SCAN": 45.7, "PBEsol": 47.8, "LDA": 49.9}, {"member": "1%", "r²SCAN+rVV10": 44.4, "r²SCAN": 42.2, "PBEsol": 44.7, "LDA": 47.5}, {"member": "2%", "r²SCAN+rVV10": 40.3, "r²SCAN": 37.1, "PBEsol": 40.9, "LDA": 44.6}, {"member": "3%", "note": "No value, as the reversed state relaxed to a structure nearer to the monoclinic phase."}], "agreement": {"margin": 0.3, "all methods": {"on_each_member's_sign": {"agree": 6, "disagree": 0}, "on_each_pair's_order": {"agree": 15, "disagree": 0}}, "r²SCAN against r²SCAN+rVV10": {"on_each_member's_sign": {"agree": 6, "disagree": 0}, "on_each_pair's_order": {"agree": 15, "disagree": 0}, "mean_difference": -1.88, "mean_absolute_difference_as_percent_of_the_mean_size": 3.9, "mean_absolute_difference_in_changes_between_members_as_percent_of_their_mean_size": 12.6}, "PBEsol against r²SCAN+rVV10": {"on_each_member's_sign": {"agree": 6, "disagree": 0}, "on_each_pair's_order": {"agree": 15, "disagree": 0}, "mean_difference": 0.217, "mean_absolute_difference_as_percent_of_the_mean_size": 0.4, "mean_absolute_difference_in_changes_between_members_as_percent_of_their_mean_size": 3.5}, "LDA against r²SCAN+rVV10": {"on_each_member's_sign": {"agree": 6, "disagree": 0}, "on_each_pair's_order": {"agree": 15, "disagree": 0}, "mean_difference": 2.17, "mean_absolute_difference_as_percent_of_the_mean_size": 4.5, "mean_absolute_difference_in_changes_between_members_as_percent_of_their_mean_size": 22.8}}}, {"quantity": "the polarisation that reverses across the cation planes, in μC/cm²", "methods_and_checks": ["DFT, from structures that the learned potential PET-MAD proposed. Each semilocal functional has its own relaxations, and any other method is a single point on those of r²SCAN+rVV10. A film is a bulk cell, strained from its own composition's stress-free polar phase. The nearest checks against measurements follow, for r²SCAN+rVV10. The polarisation by the tetragonal route, against spontaneous ones inferred from Y-doped HfO2 films: 12% off on 3 values (mark 20%). This met our marks. That polarisation, against √3 times the remanent one of (111) HfO2 films with Ce, Y or Zr: 2.1 times as large on 5 values (mark 20%); the changes are 46% off; 2 of 2 go the right way. This missed our marks. A remanent value counts only the part of a film that is polar and switches."], "members": [{"member": "-3%", "r²SCAN+rVV10": 63.8, "r²SCAN": 64.7, "PBEsol": 64.3, "LDA": 65.0}, {"member": "-2%", "r²SCAN+rVV10": 65.1, "r²SCAN": 66.3, "PBEsol": 65.7, "LDA": 66.2}, {"member": "-1%", "r²SCAN+rVV10": 65.7, "r²SCAN": 67.0, "PBEsol": 66.1, "LDA": 66.2}, {"member": "0%", "r²SCAN+rVV10": 66.5, "r²SCAN": 67.9, "PBEsol": 66.7, "LDA": 66.3}, {"member": "1%", "r²SCAN+rVV10": 67.6, "r²SCAN": 69.4, "PBEsol": 67.6, "LDA": 66.7}, {"member": "2%", "r²SCAN+rVV10": 69.6, "r²SCAN": 72.0, "PBEsol": 69.4, "LDA": 67.6}, {"member": "3%", "note": "The polar phase isn't kept in r²SCAN.", "r²SCAN+rVV10": 73.6, "PBEsol": 73.7, "LDA": 69.6}], "agreement": {"margin": 0.3, "all methods": {"on_each_member's_sign": {"agree": 7, "disagree": 0}, "on_each_pair's_order": {"agree": 18, "disagree": 0, "too_close_to_tell": 3}}, "PBEsol against r²SCAN+rVV10": {"on_each_member's_sign": {"agree": 7, "disagree": 0}, "on_each_pair's_order": {"agree": 21, "disagree": 0}, "mean_difference": 0.229, "mean_absolute_difference_as_percent_of_the_mean_size": 0.4, "mean_absolute_difference_in_changes_between_members_as_percent_of_their_mean_size": 9.2}, "LDA against r²SCAN+rVV10": {"on_each_member's_sign": {"agree": 7, "disagree": 0}, "on_each_pair's_order": {"agree": 18, "disagree": 0, "too_close_to_tell": 3}, "mean_difference": -0.614, "mean_absolute_difference_as_percent_of_the_mean_size": 2.1, "mean_absolute_difference_in_changes_between_members_as_percent_of_their_mean_size": 57.6}, "r²SCAN against r²SCAN+rVV10": {"on_each_member's_sign": {"agree": 6, "disagree": 0}, "on_each_pair's_order": {"agree": 15, "disagree": 0}, "mean_difference": 1.5, "mean_absolute_difference_as_percent_of_the_mean_size": 2.3, "mean_absolute_difference_in_changes_between_members_as_percent_of_their_mean_size": 25.2}}}]}